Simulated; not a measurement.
{"formula": "MnIr8", "space_group": "I4/mmm", "property": "relaxed structure and formation energy", "method": {"name": "r²SCAN", "program": "dft", "known_error": "On magnetic metals in our tests, it missed measured formation enthalpies by 0.08 eV per atom and volumes by 2% on average. Its competing phases and elements may have used one too. Put on one zero, their energies agreed within 0.13 meV per atom in nine of ten, but about one magnetic run in fifty ended in another state."}, "notes": ["A learned potential took the relaxation's first steps, and DFT finished it. No distortion of lower symmetry was looked for, except any that an order of spins or orbitals brings, so the crystal may be unstable against one.", "The values with spin–orbit coupling rest on a further run, with no atom moved and the spins started along c. All the others leave it out.", "The hull is built from a list of measured and predicted phases of these elements, in the same method. Most of those were relaxed by a learned potential and then loosely by DFT, which in a few left the potential's cell as it was.", "In our tests the cohesive energies of 22 transition metals missed by 0.4 eV per atom on average, and a compound carries its elements' errors in proportion.", "The states at the Fermi level are averaged over about 0.1 eV.", "A label such as Ir1 counts that element's sites, in the structure's order.", "The formation energy is relative to antiferromagnetic δ-Mn (lower in r²SCAN than its usual form) and fcc Ir.", "Our list of phases has no other structure of this formula, so none was compared.", "r²SCAN can give a metal moments that are too large, or that the real one lacks, and can choose the wrong order."], "values": {"formation_energy_eV_per_atom": -0.102, "energy_above_hull_meV_per_atom": 26, "cohesive_energy_eV_per_atom": 6.79, "band_gap_eV": 0.0, "states_at_fermi_level_per_eV_per_atom": 0.71, "unenhanced_sommerfeld_coefficient_mJ_per_K2_per_mol_of_atoms": 1.68, "density_g_per_cm3": 20.87, "volume_Å3_per_atom": 14.08, "magnetic_order": "ferromagnetic", "kind_of_order_is_decided_in_this_method": true, "net_moment_μB_per_formula_unit": 1.2, "formation_energy_with_spin_orbit_eV_per_atom": -0.108, "band_gap_with_spin_orbit_eV": 0.0, "states_at_fermi_level_with_spin_orbit_per_eV_per_atom": 0.78, "dimensions_of_bonding": 3, "is_polar": false, "nearest_neighbours_Å": {"Ir–Ir": 2.69, "Mn–Ir": 2.7}, "neighbours": {"Mn": "12 Ir (8 at 2.70 and 4 at 2.71 Å) [cuboctahedron]", "Ir1": "10 Ir at 2.69 to 2.73 Å and 2 Mn at 2.70 Å [cuboctahedron]", "Ir2": "1 Mn at 2.71 Å and 11 Ir (8 at 2.71 and 3 at 2.72 Å) [cuboctahedron]"}, "shortest_distances_of_other_pairs_Å": {"Mn–Mn": 3.83}, "lowest_mixture_of_other_formulas": [{"formula": "MnIr7", "space_group": "Fm-3m", "share_of_atoms": 0.889, "formation_energy_eV_per_atom": -0.144, "structure_is_from": "Alexandria"}, {"formula": "Ir", "share_of_atoms": 0.111}], "energy_above_that_mixture_meV_per_atom": 26}, "structure": {"cell": {"a": 8.134, "c": 3.831}, "sites": [["Mn", "2a", 0, 0, 0], ["Ir", "8h", 0.3346, 0.3346, 0], ["Ir", "8i", 0.3329, 0, 0]], "relaxed_in": "r²SCAN", "before_relaxation": {"source": "a calculated one from the Alexandria database", "space_group": "I4/mmm", "cell": {"a": 8.169, "c": 3.853}, "sites": [["Mn", "2a", 0, 0, 0], ["Ir", "8h", 0.3356, 0.3356, 0], ["Ir", "8i", 0.3314, 0, 0]]}}, "notes_on_the_results": {"notes": ["The relaxed crystal is itself among the listed phases, one from Alexandria."]}, "run_times": {"relaxation_and_ground_state": ["The learned potential PET-OMat, first guess at the structure, which DFT may not use (9 atoms): 15 s on 4 vCPUs (AMD EPYC).", "r²SCAN single point, 2 runs (9 atoms, spin-polarised): 22 s (81 k-points) and 27 s (320 k-points, light settings) on 4 vCPUs (AMD EPYC).", "r²SCAN relaxation, 2 runs (spin-polarised): 11 s (9 atoms, 320 k-points, 5 steps) and 42 s (18 atoms, 180 k-points, 6 steps) on 16 vCPUs (AMD EPYC).", "r²SCAN single point, 4 runs (spin-polarised): from 11 s (9 atoms, 320 k-points, light settings) to 29 s (9 atoms, 648 k-points) on 4 vCPUs (AMD EPYC), summing to 69 s.", "r²SCAN single point, 4 runs (spin-polarised): from 11 s (18 atoms, 160 k-points, light settings) to 39 s (18 atoms, 324 k-points) on 16 vCPUs (AMD EPYC), summing to 95 s.", "r²SCAN single point with band energies (9 atoms, 648 k-points, bands at 159 k-points, spin-polarised): 17 s on 16 vCPUs (AMD EPYC).", "r²SCAN single point with density of states (9 atoms, 192 k-points, 1,536-point k-mesh for the density of states, spin-polarised): 10 s on 16 vCPUs (AMD EPYC).", "r²SCAN+SOC single point with density of states (9 atoms, 192 k-points, 1,536-point k-mesh for the density of states): 2.0 min on 16 vCPUs (AMD EPYC).", "Together these used 87 vCPU-minutes."]}}